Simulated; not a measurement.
{"formula": "Sr2Nb2O7", "space_group": "C2/m", "property": "electronic permittivity and Born charges", "method": {"name": "HSE06 perturbation theory, with the ions held, on the structure from r²SCAN", "program": "dft", "known_error": "In our tests of HSE06 on 19 crystals without moments, the electronic permittivity was typically 2% from the measured one, and at worst 35% too low."}, "notes": ["The indices and the reflectance, at normal incidence, hold well below the gap and above the vibrations, and the polarisability is by Clausius and Mossotti's relation. A single permittivity is a mean over directions, and the single index and the reflectance follow from the mean electronic permittivity. The principal indices are listed lowest first, and the birefringence is their spread.", "Tensors have x along a and y in the plane of a and b, and a Born tensor is that of the atom at its site's listed position, with a row for each direction of the field. An element's sites are numbered in the structure's order.", "The structure's stability wasn't tested in HSE06.", "The remaining notes are on the crystal's structure and ground state.", "In a wide-gap oxide of Ti, V, Nb, Ta, Mo or W, the gap in r²SCAN is typically 0 to 15% below the measured edge of absorption, by our tests."], "structure": {"cell": {"a": 6.992, "b": 10.256, "c": 5.599, "beta": 102.14}, "sites": [["Sr", "4g", 0, 0.3119, 0], ["Nb", "4i", 0.2475, 0, 0.3981], ["O", "2c", 0, 0, 0.5], ["O", "4i", 0.4282, 0, 0.7006], ["O", "8j", 0.2292, 0.1498, 0.2164]], "relaxed_in": "r²SCAN", "starting_structure": "a calculated one from the Alexandria database"}, "values": {"electronic_permittivity": 3.08, "refractive_index": 1.76, "principal_refractive_indices": [1.73, 1.733, 1.802], "birefringence": 0.073, "reflectance_below_the_gap": 0.075, "electronic_polarisability_Å3_per_formula_unit": 19.2, "electronic_permittivity_tensor": [[3.25, 0, -0.02], [0, 2.99, 0], [-0.02, 0, 3.0]], "born_charges_e": [{"site": "Sr", "mean": 2.65, "tensor": [[2.39, 0, -0.01], [0, 2.79, 0], [-0.15, 0, 2.78]]}, {"site": "Nb", "mean": 4.85, "tensor": [[6.16, 0, -0.18], [0, 4.17, 0], [0, 0, 4.23]]}, {"site": "O1", "mean": -2.6, "tensor": [[-5.9, 0, 1.48], [0, -0.73, 0], [1.42, 0, -1.19]]}, {"site": "O2", "mean": -2.15, "tensor": [[-2.51, 0, -0.96], [0, -1.13, 0], [-0.73, 0, -2.83]]}, {"site": "O3", "mean": -2.02, "tensor": [[-1.54, 0, 0.21], [0.06, -2.73, 1.31], [0.08, 1.38, -1.79]]}]}, "measured": ["Measured on Sr2Nb2O7 (Cmc21): refractive index 2.17 (at 589 nm, greatest principal value).", "Measured on Sr2Nb2O7 (Cmc21): refractive index 2.16 (at 589 nm, middle principal value)."], "ground_state": {"method": "r²SCAN", "program": "dft", "energy_above_hull_meV_per_atom": 75, "magnetic_order": "none"}, "notes_on_the_results": {"notes": ["The remaining notes are on the crystal's structure and ground state.", "The crystal lies 75 meV per atom above another structure of this formula, a measured one (COD 2106522) in space group Cmc2_1."]}, "run_times": {"this_property": ["HSE06 single point (11 atoms, 18 k-points): 9 s on 16 vCPUs (AMD EPYC).", "HSE06 DFPT permittivity and Born charges with their ground state (11 atoms, 18 k-points, further k-points of its own for the field's response): 65 s on 16 vCPUs (AMD EPYC).", "Together these used 20 vCPU-minutes."]}}